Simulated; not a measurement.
{"formula": "MgPt5P", "space_group": "P4/mmm", "property": "vacancy", "of": {"defect": "P vacancy", "charge": 0}, "method": {"name": "r²SCAN supercell, relaxed in a fixed cell", "program": "dft", "known_error": "In 25 pure metals the vacancy's energy was 0.3 eV from the measured one on average and up to 1.1 eV off; no alloy or metallic compound was checked, and of magnetic compounds only two oxides, whose O vacancies were 0.3 and 0.9 eV too high."}, "notes": ["It is in a supercell of 56 atoms that repeats every 10.5 Å.", "In the compound the chemical potential of P is at most its element's, and wherever it is lower, the vacancy costs less by as much.", "The values leave out spin–orbit coupling."], "caution": "Some of these results are doubtful; see the notes after them.", "structure": {"cell": {"a": 3.909, "c": 6.96}, "sites": [["Mg", "1a", 0, 0, 0], ["Pt", "1c", 0.5, 0.5, 0], ["Pt", "4i", 0, 0.5, 0.2921], ["P", "1d", 0.5, 0.5, 0.5]], "relaxed_in": "r²SCAN", "starting_structure": "a calculated one from the Materials Project"}, "values": {"formation_energy_with_its_atom_put_in_its_element_eV": 3.72, "the_same_with_no_atom_moved_eV": 3.96, "element_as": "black P (space group Cmce; measured enthalpies usually start from red P or else from white P, which lies higher)", "change_of_net_moment_muB": 0.0}, "ground_state": {"method": "r²SCAN", "program": "dft", "energy_above_hull_meV_per_atom": 0, "magnetic_order": "none"}, "notes_on_the_results": {"notes": ["The energy with no atom moved is rough, since it adds the gain by relaxing as found on the relaxation's coarser k-points.", "Relaxing moves the nearest atoms: 8 Pt by 0.06 Å inwards.", "The final run's finer k-points raised the vacancy's energy by 0.15 eV, which is included. A learned potential (PET-OMat) gave DFT its first guess, and found no other low minimum by pushing the atoms around this vacancy."]}, "run_times": {"this_property": ["The learned potential PET-OMat, relaxations of a supercell with a vacancy (55 atoms, 1 defect position): 27 s on 16 vCPUs (Intel Xeon).", "r²SCAN relaxation in a fixed cell, 2 runs (16 k-points, 4 steps): 16 s (55 atoms) and 21 s (56 atoms) on 16 vCPUs (AMD EPYC).", "r²SCAN single point, 3 runs (55 atoms): from 47 s (16 k-points, spin-polarised) to 54 s (192 k-points) on 16 vCPUs, summing to 2.5 min.", "r²SCAN single point, 3 runs: from 5 s (7 atoms, 128 k-points) to 40 s (55 atoms, 16 k-points) on 4 vCPUs (AMD EPYC), summing to 64 s.", "Together these used 61 vCPU-minutes.", "Its runs, timed or not, include those on the perfect crystal, but not any shared ones behind its element's energy."]}}